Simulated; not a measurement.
{"formula": "BaCa5Te6", "space_group": "C2/m", "property": "point defect", "of": {"defect": "Gd on Ca's site", "site": ["Ca", "4h", 0, 0.1632, 0.5]}, "method": {"name": "HSE06 supercell at one k-point, with the atoms held where r²SCAN+rVV10 left them after a search in PBEsol, and corrected for its size, with the 4f electrons of Gd held in the core, as many as Gd³⁺ has", "program": "VASP 6.6.1, with our DFT code for the band gap and the permittivities, and pydefect 0.10.1 for the correction", "known_error": "This sort of defect wasn't checked systematically, but donors' levels deeper than 0.1 eV were 0.3 eV from measured ones on average, and anion vacancies' 0.5 eV; any level at which the 4f shell of Gd gains or loses an electron is missing, and so is any charge that needs one."}, "notes": ["Charges from +1 to −3 were calculated, in a supercell of 48 atoms whose images lie 12.1 Å apart. There, at one mean-value k-point, away from Γ, VASP relaxed 22 defect structures with PBEsol, and then, with r²SCAN+rVV10, the best at each charge that the defect held. A relaxation stops, often at its first step in the second functional, once it is predicted to gain under 4 meV more in the first or 8 meV in the second, and that gain is counted. One that runs out of steps may have up to 50 meV left. The size correction (after Kumagai and Oba) uses a static permittivity of 11.7 to 12.0 by axis. Of three sites it is on the one that is lowest at a charge of +1, by 0.01 and 0.05 eV in PBEsol. Its other charges were started only there, and on another site its levels may differ.", "Only the nearest neighbours are listed, so longer bonds may be left out.", "A shallow level's depth isn't the hybrid's own, since the model takes its mass and permittivity from the study in r²SCAN.", "The remaining notes are on the crystal's structure and ground state.", "The gap in r²SCAN+rVV10 is typically 20 to 30% too narrow, by our tests.", "With spin–orbit coupling a gap in r²SCAN+rVV10 is usually too narrow, so it needn't be nearer the real one than the gap without."], "caution": "Some of these results are doubtful; see the notes after them.", "structure": {"cell": {"a": 7.926, "b": 13.724, "c": 7.918, "beta": 109.57}, "sites": [["Ba", "2a", 0, 0, 0], ["Ca", "2d", 0, 0.5, 0.5], ["Ca", "4g", 0, 0.3323, 0], ["Ca", "4h", 0, 0.1632, 0.5], ["Te", "4i", 0.2622, 0, 0.7416], ["Te", "8j", 0.2391, 0.3257, 0.7414]], "relaxed_in": "r²SCAN+rVV10", "starting_structure": "a calculated one from the Alexandria database"}, "values": {"host_band_gap_eV": 2.26, "stable_charges": [1, 0], "further_charges_may_be_stable": true, "transition_levels": [{"charges": "+1/0", "above_valence_band_eV": 2.22, "below_conduction_band_eV": 0.04, "kind": "shallow donor"}]}, "ground_state": {"method": "r²SCAN+rVV10", "program": "our DFT code", "energy_above_hull_meV_per_atom": 25, "magnetic_order": "none"}, "notes_on_the_results": {"notes": ["VASP then ran HSE06 on three of the defect's structures and on the perfect cell, with the atoms held. Those are the states that were stable in r²SCAN or might become so, and the hybrid hasn't tested any other charge. The valence-band top is the perfect cell's highest level, moved by r²SCAN's step from its k-point to the true top, and the gap of 2.3 eV is HSE06's by our DFT code. These values leave out spin–orbit coupling, which narrows the ground state's gap by 0.26 eV.", "As the Fermi level rises through the gap, the defect's charge goes from +1 to 0. (+1/0) is shallow: no deeper state of its electron was found, and a hydrogen-like model with a calculated band mass of 0.37 free-electron masses binds it by roughly 0.036 eV. No negative state was found to be stable in the gap (though the crossing (+1/−1) lies only 0.16 eV inside the conduction band).", "Counting from the valence-band top, the study from r²SCAN+rVV10's energies, in the same gap, has (+1/0) shallow, about 0.036 eV from the conduction-band bottom by a hydrogen-like model.", "At a charge of +1, it has 6 Te at 3.07 to 3.15 Å, where Ca had 6 Te at 3.13 to 3.26 Å.", "The 4f electrons of Gd are held in the core, so any band edge, level or trapping that they would bring is left out. At a charge of −1 the extra electrons spread widely from each of the search's usual starting structures that settled in PBEsol, whose conduction band lies too low. So four distorted starting structures were relaxed again at a k-point where that band lies 0.35 eV higher. None gave a settled structure with those electrons localised in the gap. A DX centre isn't ruled out."]}, "run_times": {"this_property": ["Our DFT code, r²SCAN single point, 2 runs (12 atoms): 14 s (3×3×3 k-mesh) and 36 s (96 k-points) on 4 vCPUs (AMD EPYC).", "Our DFT code, r²SCAN single point with band energies, 2 runs (12 atoms, 3×3×3 k-mesh): 14 s (bands at 52 k-points) and 16 s (bands at 80 k-points) on 16 vCPUs (AMD EPYC).", "Our DFT code, r²SCAN single point with band energies (12 atoms, 3×3×3 k-mesh, bands at 26 k-points): 26 s on 4 vCPUs (AMD EPYC).", "Our DFT code, HSE06 single point with band energies, 2 runs (12 atoms, 3×3×3 k-mesh): 2.3 min (bands at 1 k-point) and 3.0 min (bands at 3 k-points) on 16 vCPUs (Intel Xeon).", "Our DFT code, r²SCAN single point with band energies (12 atoms, 60 k-points, bands at 4 k-points): 8 s on 4 vCPUs (AMD EPYC).", "Our DFT code, r²SCAN DFPT Γ-point phonons, permittivity and Born charges with their ground state (12 atoms, 36 k-points, further k-points of its own for the field's response): 2.3 min on 16 vCPUs (Intel Xeon).", "pydefect, finite-size charge corrections, 29 runs: 1 to 3 s each on 4 vCPUs (AMD EPYC), summing to 55 s.", "Its runs, timed or not, include those on the perfect crystal, and the semilocal search for the defect's structures."]}}